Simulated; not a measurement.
{"formula": "CrF4", "space_group": "P4_2/mnm", "property": "dielectric response", "method": {"name": "r²SCAN+U+rVV10 (U = 1 eV on Cr) finite displacements for the vibrations and the Born charges, by forces and Berry phases, and HSE06 perturbation theory for the electronic permittivity, at 0 K, in its magnetic order and averaged over that order's domains", "program": "dft", "known_error": "In our tests of this method on magnetic insulators in which HSE06 gave a value, most of them with a U, the electronic permittivity was typically 5% from the measured one (12 crystals, whose mean errors reached 10%), and the static one typically 7% (15, many measured at room temperature, whose mean errors reached 21%), but no tested crystal was made of layers or chains."}, "notes": ["Perturbation theory here doesn't take r²SCAN with spin, so the electronic permittivity is HSE06's, on the same structure.", "The indices and the reflectance, at normal incidence, hold well below the gap and above the vibrations, and the polarisability is by Clausius and Mossotti's relation. A single permittivity is a mean over directions, and the single index and the reflectance follow from the mean electronic permittivity. The principal indices are listed lowest first, and the birefringence is their spread.", "Tensors have x along a and y in the plane of a and b, and a Born tensor is that of the atom at its site's listed position, with a row for each direction of the field. An element's sites are numbered in the structure's order.", "The listed frequencies are harmonic, at Γ and transverse, with each degenerate set given once. Stability away from Γ wasn't calculated.", "The remaining notes are on the crystal's structure and ground state.", "A real form can lie above another if it is made at high pressure or temperature. DFT can also misrank two forms, as r²SCAN puts rutile above anatase, and hcp Co above bcc.", "In our tests on five chlorides and bromides, the gap in r²SCAN with a U was up to 1.5 eV too narrow. We have tested no fluoride, whose gap may be several eV too narrow.", "r²SCAN+U+rVV10 can choose the wrong magnetic order, or give one to a crystal that really has none."], "caution": "The crystal's structure or ground state is in some doubt; see the notes after the results.", "values": {"static_permittivity": 4.77, "electronic_permittivity": 2.58, "ionic_permittivity": 2.19, "refractive_index": 1.61, "principal_refractive_indices": [1.601, 1.609, 1.609], "birefringence": 0.008, "reflectance_below_the_gap": 0.054, "electronic_polarisability_Å3_per_formula_unit": 4.9, "static_permittivity_tensor": [[4.03, 0, 0], [0, 4.03, 0], [0, 0, 6.23]], "electronic_permittivity_tensor": [[2.59, 0, 0], [0, 2.59, 0], [0, 0, 2.56]], "born_charges_e": [{"site": "Cr", "mean": 3.86, "tensor": [[3.6, 0.27, 0], [0.27, 3.6, 0], [0, 0, 4.4]]}, {"site": "F1", "mean": -1.06, "tensor": [[-1.33, -0.38, 0], [-0.38, -1.33, 0], [0, 0, -0.53]]}, {"site": "F2", "mean": -1.29, "tensor": [[-0.41, 0.05, 0], [0.05, -0.41, 0], [0, 0, -3.06]]}, {"site": "F3", "mean": -0.76, "tensor": [[-0.4, -0.02, 0], [0.12, -1.46, 0], [0, 0, -0.41]]}], "infrared_active_frequencies_cm-1": [75, 140, 215, 216, 249, 278, 305, 393, 523, 525, 744, 803], "permittivity_that_each_adds": [0.01, 0.06, 0.0, 0.01, 0.02, 0.2, 0.47, 0.17, 0.74, 0.24, 0.17, 0.1], "other_optical_frequencies_cm-1": [41, 73, 78, 89, 104, 109, 181, 192, 197, 201, 208, 212, 217, 219, 225, 244, 246, 277, 315, 330, 339, 409, 415, 520, 524, 528, 537, 758, 783, 792, 823], "highest_polar_longitudinal_frequency_cm-1": 845}, "structure": {"cell": {"a": 7.936, "c": 3.78}, "sites": [["Cr", "4f", 0.1388, 0.1388, 0], ["F", "4g", 0.1029, 0.8971, 0], ["F", "4g", 0.3695, 0.6305, 0], ["F", "8i", 0.1122, 0.3511, 0]], "relaxed_in": "r²SCAN+U+rVV10 (U = 1 eV on Cr)", "starting_structure": "a calculated one from the Materials Project"}, "ground_state": {"method": "r²SCAN+U+rVV10", "program": "dft", "energy_above_hull_meV_per_atom": 10, "magnetic_order": "antiferromagnetic"}, "notes_on_the_results": {"notes": ["Of the 2.19 that the ions add to the mean permittivity, 0.74 comes from the vibration at 523 cm⁻¹ (kinetic energy 83% F and 17% Cr), 0.47 from that at 305 cm⁻¹ (59% F and 41% Cr) and 0.24 from that at 525 cm⁻¹ (81% F and 19% Cr). The lowest vibration that adds 0.1 or more is at 278 cm⁻¹ (80% F and 20% Cr), and adds 0.20. The polar vibrations' mean frequency, weighted by what each adds and taken over inverse squares, is 400 cm⁻¹. That leaves out those under 249 cm⁻¹, which together add only 0.08.", "The lowest optical vibration's kinetic energy is 51% Cr and 49% F, and the highest one's 69% F and 31% Cr.", "The structure's symmetry forbids piezoelectricity.", "For comparison, the crystal was relaxed again and calculated wholly in PBEsol, with a U of 2.8 eV on Cr, without dispersion forces. Its volume there is 30.1% larger. That gives a mean electronic permittivity of 2.33 and a static one of 3.88, with the lowest vibration at 13 cm⁻¹. That relaxation, and any run in PBEsol with phonons or Berry phases, count in this record's times, but not in its values.", "The remaining notes are on the crystal's structure and ground state.", "The crystal lies 10 meV per atom above another structure of this formula, a measured one (COD 1535142) in space group C2/c."]}, "run_times": {"this_property": ["r²SCAN+U+rVV10 finite-difference Γ-point phonons with their ground state (40 atoms, 36 k-points, spin-polarised): 63 min on 16 vCPUs (AMD EPYC).", "r²SCAN+U+rVV10 single point with Berry-phase polarisation, 16 runs (40 atoms, 4×4×4 k-mesh, spin-polarised): 2.1 to 7.0 min each on 16 vCPUs (AMD EPYC), summing to 85 min.", "HSE06 single point (40 atoms, 3×3×3 k-mesh, spin-polarised): 7.4 min on 16 vCPUs (AMD EPYC).", "HSE06 DFPT permittivity and Born charges with their ground state (40 atoms, 3×3×3 k-mesh, spin-polarised): 57 min on 32 vCPUs (AMD EPYC).", "PBEsol+U single point, 2 runs (40 atoms, 3×3×3 k-mesh, spin-polarised): 26 to 27 s each on 4 vCPUs (AMD EPYC).", "PBEsol+U search for the lowest filling of the orbitals (40 atoms, 8 k-points, spin-polarised, light settings): 4.8 min on 4 vCPUs (AMD EPYC).", "PBEsol+U relaxation, 3 runs (40 atoms, spin-polarised): from 16 s (3×3×3 k-mesh, 2 steps) to 46 s (3×3×3 k-mesh, 10 steps) on 16 vCPUs (AMD EPYC), summing to 1.7 min.", "PBEsol+U single point with band energies, 2 runs (40 atoms, 72 k-points, spin-polarised): 46 s (bands at 12 k-points) and 60 s (bands at 29 k-points) on 16 vCPUs (AMD EPYC).", "PBEsol+U DFPT Γ-point phonons, permittivity and Born charges with their ground state (40 atoms, 36 k-points, 4×4×4 k-mesh for the field's response in a reduced basis, spin-polarised): 79 min on 32 vCPUs (AMD EPYC).", "Together these used 115 vCPU-hours."]}}